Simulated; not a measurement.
{"formula": "YIrB4", "space_group": "Cmmm", "property": "optical response and colour of a metal", "method": {"name": "r²SCAN", "program": "dft", "known_error": "In our tests on 21 metals, its reflectance near 633 nm missed the measured one by 4 percentage points in the median, but by 19 to 28 in copper, TiN and AuAl₂, and in an earlier test by 38 in VN."}, "notes": ["The spectrum is that of independent particles, without local fields or spin–orbit coupling. The free electrons' damping isn't calculated, but taken as 0.1 eV. The transitions between bands are smeared by 0.1 eV, and their lifetimes, which would smooth peaks and dips, are left out.", "A reflectance is a flat surface's at normal incidence, and the colour is that of its mirror reflection in daylight. They and ε are means over polarisations. The film is free-standing and has that mean ε, and the sunlight is AM1.5G. The sphere is far smaller than the wavelength, and a value for a range is a mean over photon energy. The dip is the lowest clear local minimum from 390 to 750 nm, and its place is only rough.", "The lowest plasmon is taken as the first energy at which ε₁ rises through zero with an ε₂ under 2, or under 5 if that zero is sharp. The strongest peak of energy loss can lie far higher. Over 8 eV ε₁ often grazes zero, so the plasmon can be many eV wide, and another zero could have counted. Its energy hasn't been tested against measurement."], "structure": {"cell": {"a": 7.379, "b": 9.382, "c": 3.555}, "sites": [["Y", "4i", 0, 0.2024, 0], ["Ir", "4g", 0.3071, 0, 0], ["B", "4h", 0.1211, 0, 0.5], ["B", "4j", 0, 0.4087, 0.5], ["B", "8q", 0.2202, 0.3416, 0.5]], "relaxed_in": "r²SCAN", "starting_structure": "a calculated one, made by putting other elements into a structure from the Materials Project or the Crystallography Open Database and relaxing it with the learned potential PET-OMat"}, "values": {"unscreened_plasma_energy_of_free_electrons_eV": 3.96, "least_unscreened_plasma_energy_over_polarisations_eV": 3.24, "polarisation_of_plasmon_and_onset": "along a", "lowest_plasmon_eV": 20.48, "interband_onset_eV": null, "reflectance_percent": {"450 nm": 41, "550 nm": 35, "633 nm": 32, "650 nm": 32}, "permittivity_at_633_nm": {"ε1": 8.7, "ε2": 7.0}, "dip_in_reflectance": {"wavelength_nm": 630, "reflectance_percent": 32}, "interband_ε2": {"0.5 eV": 19, "0.75 eV": 16, "1 eV": 13, "1.25 eV": 10, "1.5 eV": 9.3, "2 eV": 6.8, "3 eV": 14, "5 eV": 11}, "colour_CIELAB": {"L*": 66, "a*": -1, "b*": -7, "C*": 8}, "sunlight_absorbed_by_an_opaque_piece_percent": 56, "daylight_through_a_10_nm_film_percent": 42, "width_of_hyperbolic_range_eV": 0.27, "absorption_of_a_small_sphere_in_water_um2_per_um3": {"400 to 700 nm": 9.6, "700 to 1350 nm": 8.6}, "mean_interband_ε2_from_800_to_2500_nm": 13}, "ground_state": {"method": "r²SCAN", "program": "dft", "energy_above_hull_meV_per_atom": 49, "magnetic_order": "none"}, "notes_on_the_results": {"notes": ["The free electrons' plasma energy is 3.96 eV (4.9 along a, 3.5 along b and 3.2 along c). The plasmon is given for light polarised along a, where the crystal conducts best. That polarisation's ε₁ first rises through zero at 1.77 eV, but with an ε₂ of 5.5 that is too damped to count as a plasmon. The lowest zero that is sharp, or has little loss, is the plasmon at 20.48 eV.", "Up to 8 eV, the mean ε₂ of the transitions between bands has a local peak of 15 at 3.3 eV. For light polarised along a, the ε₂ of the transitions between bands is already over 1 at 0.3 eV, the lowest energy that is looked at, so no onset is given. A clear window, in which it stays under 1 just above the plasmon, is looked for only where the plasmon lies under 5 eV.", "At 633 nm, by axis, ε is 3.0 + 5.3i along a, 8.7 + 7.7i along b and 14 + 8.0i along c. Depending on the polarisation, it reflects 25% along a, 33% along b and 38% along c, a contrast of 13 points.", "Between 0.5 and 5 eV, a small sphere of it in water absorbs with its most prominent peak at 1.65 eV, where its cross-section for each volume is 14 μm² per μm³ and ε is −2.4 + 6.0i for the polarisation that absorbs most. By 5 eV that cross-section has risen further, to 39. The sphere's plasmon needs ε₁ near −3.5 and a small ε₂.", "From 0.97 eV to 1.24 eV the crystal is hyperbolic: ε₁ is negative for one polarisation and positive for another, and in both larger in size than ε₂. The loss matters least at 1.01 eV, where ε is −21 + 19i along a, 0.48 + 13i along b and 11 + 10i along c. Its lower end is set by the positive ε₁, and just beyond it ε is 9.9 + 10i along c. Its upper end is set by the negative ε₁, and just beyond it ε is −11 + 11i along a.", "The remaining notes are on the crystal's structure and ground state.", "The crystal lies 49 meV per atom above another structure of this formula, one built by analogy with a form of YNiB₄, in space group I4/mmm."]}, "run_times": {"this_property": ["r²SCAN single point with independent-particle optics (12 atoms, 504 k-points, 252-point k-mesh for the optics, 103 bands, k·p interpolation between the k-points): 50 s on 4 vCPUs (AMD EPYC)."]}}